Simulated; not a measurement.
{"formula": "NaGa(SeO4)2", "space_group": "C2/m", "property": "electric field gradients and quadrupole couplings", "method": {"name": "r²SCAN", "program": "dft", "known_error": "In our tests on 74 crystals, 83 quadrupole couplings of various elements lay typically 10% from the measured ones, and within 25% four times in five, though small ones can be far off."}, "notes": ["The gradients are for atoms at rest. Vzz is the tensor's principal value of largest size. A coupling is the size of eQVzz/h, for the isotope's tabulated quadrupole moment Q (Stone, IAEA, INDC(NDS)-0833, 2021). A site's number counts its element's sites in the structure's order.", "The remaining notes are on the crystal's structure and ground state.", "The gap in r²SCAN is typically 20 to 30% too narrow, by our tests."], "structure": {"cell": {"a": 8.119, "b": 5.392, "c": 7.122, "beta": 92.36}, "sites": [["Na", "2a", 0, 0, 0], ["Ga", "2c", 0, 0, 0.5], ["Se", "4i", 0.3645, 0, 0.7206], ["O", "4i", 0.2369, 0, 0.5341], ["O", "4i", 0.2852, 0, 0.9232], ["O", "8j", 0.0153, 0.2508, 0.296]], "relaxed_in": "r²SCAN", "starting_structure": "a calculated one, made by putting other elements into a structure from the Materials Project or the Crystallography Open Database and relaxing it with the learned potential PET-OMat"}, "values": {"sites": {"Na": {"Vzz_1e21_V_per_m2": -0.94, "asymmetry": 0.67, "isotope": "23Na", "quadrupole_coupling_size_MHz": 2.36, "highest_NQR_line_MHz": 1.26}, "Ga": {"Vzz_1e21_V_per_m2": -2.65, "asymmetry": 0.5, "Vzz_axis": "towards a neighbouring O", "isotope": "69Ga", "quadrupole_coupling_size_MHz": 11.0, "highest_NQR_line_MHz": 5.71}, "Se": {"Vzz_1e21_V_per_m2": -6.58, "asymmetry": 0.33}, "O1": {"Vzz_1e21_V_per_m2": 18.1, "asymmetry": 0.37, "isotope": "17O", "quadrupole_coupling_size_MHz": 11.2, "highest_NQR_line_MHz": 3.28}, "O2": {"Vzz_1e21_V_per_m2": 18.5, "asymmetry": 0.12, "isotope": "17O", "quadrupole_coupling_size_MHz": 11.4, "highest_NQR_line_MHz": 3.42}, "O3": {"Vzz_1e21_V_per_m2": 17.5, "asymmetry": 0.27, "isotope": "17O", "quadrupole_coupling_size_MHz": 10.9, "highest_NQR_line_MHz": 3.21}}}, "ground_state": {"method": "r²SCAN", "program": "dft", "energy_above_hull_meV_per_atom": 0, "magnetic_order": "none"}, "notes_on_the_results": {"notes": ["By Löwdin's projections, Ga's p orbital along the axis of Vzz holds 0.42 electrons, and the two across it 0.42 each on average. These counts move charge from anions to cations, so they compare only between sites with like neighbours, and to about 0.03 electron. In our tests an imbalance of under 0.2 electron followed the gradient poorly."]}, "run_times": {"this_property": ["r²SCAN single point with electric field gradients (12 atoms, 240 k-points): 14 s on 4 vCPUs (AMD EPYC).", "r²SCAN single point (12 atoms, 240 k-points): 21 s on 4 vCPUs (Intel Xeon).", "Together these used 2.3 vCPU-minutes."]}}